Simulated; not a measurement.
{"formula": "YAuSe2", "space_group": "Ama2", "property": "orbital make-up of the electronic states", "method": {"name": "r²SCAN, with Löwdin's projections of the states", "program": "our DFT code", "known_error": "In our tests on 61 crystals, our DFT code and VASP agreed within 0.05 eV on a centre and 1 point on a share nine times in ten, but another choice of orbitals often changes a share by 10 to 60% of itself, and typically moves a centre by 0.1 eV, or by 0.3 for an early metal's d and 0.7 for a metal's p."}, "notes": ["Our DFT code projects the states on free atoms' orbitals, made orthogonal by Löwdin's method, and our own script averages over energy, so counts and shares are approximate.", "A shell's centre is the mean energy of the middle 80% of its filled states, over all its element's atoms, and its marks are the means around their 10% and 90% points. Its count includes its share of the bonds, so a formally empty shell has one too.", "Energies are from the valence-band top, and states are counted down to −12 eV, or −17 for Y 4d and Se 4p. A shell may have gaps between its marks, so its centre is a mean and needn't be a level. Weight in a distant band can pull a mark far out, and the centre too.", "The shares of the highest filled and the lowest empty state are means over any states that are degenerate with them. Those within 0.3 eV can differ, since a flatter band nearby can outweigh that state.", "The rest of the states lies in shells that aren't named, such as most elements' outer s, or in no orbital, as between the atoms. Most metals' empty p shells aren't projected on, so their neighbours' counts and shares take in part of that weight.", "The d shell of Y is wide enough to take in part of the neighbours' states, so its weight in the filled states can be too high.", "These states are calculated without spin–orbit coupling, which would split Au 5d and Se 4p.", "The remaining notes are on the crystal's structure and ground state.", "The gap in r²SCAN is typically 20 to 30% too narrow, by our tests."], "caution": "The crystal's structure or ground state is in some doubt; see the notes after the results.", "structure": {"cell": {"a": 7.841, "b": 3.906, "c": 12.491}, "sites": [["Y", "4b", 0.25, 0.0133, 0], ["Au", "4a", 0, 0, 0.1959], ["Se", "4a", 0, 0, 0.4241], ["Se", "4b", 0.25, 0.1046, 0.6847]], "relaxed_in": "r²SCAN", "starting_structure": "a calculated one from the Alexandria database"}, "values": {"filled_shells": {"Y 4d": {"electrons_per_atom": 1.8, "centre_eV": null, "lower_mark_eV": null, "upper_mark_eV": -0.6}, "Au 5d": {"electrons_per_atom": 9.5, "centre_eV": -3.62, "lower_mark_eV": -5.0, "upper_mark_eV": -1.8}, "Se 4p": {"electrons_per_atom": 4.7, "centre_eV": -2.61, "lower_mark_eV": -5.1, "upper_mark_eV": -0.7}}, "shares_within_0.3_eV_of_the_valence_band_top_percent": {"Se 4p": 57, "Au 5d": 16, "Y 4d": 15, "the rest": 12}, "shares_within_0.3_eV_of_the_conduction_band_bottom_percent": {"Y 4d": 37, "Se 4p": 29, "Au 5d": 13, "the rest": 21}, "shares_of_the_highest_filled_state_percent": {"Se 4p": 73, "Au 5d": 15, "Y 4d": 4, "the rest": 8}, "shares_of_the_lowest_empty_state_percent": {"Y 4d": 30, "Se 4p": 27, "Au 5d": 12, "the rest": 31}}, "ground_state": {"method": "r²SCAN", "program": "our DFT code", "energy_above_hull_meV_per_atom": 88, "magnetic_order": "none"}, "notes_on_the_results": {"notes": ["Part of Y 4d lies far down, among the s bands, which pull its lower mark down to −10.1 eV, and can pull its centre too, which comes out at −2.96 eV, so neither is given as a value.", "The remaining notes are on the crystal's structure and ground state.", "Another structure of this formula, one built by analogy with a form of YAgSe₂, in space group Pnma, lies 32 meV per atom below the crystal."]}, "run_times": {"this_property": ["Our DFT code, r²SCAN single point with density of states (8 atoms, 196 k-points, 1,575-point k-mesh for the density of states): 55 s on 16 vCPUs (Intel Xeon)."]}}